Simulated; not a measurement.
{"formula": "YbSe", "space_group": "Fm-3m", "property": "relaxed structure and ground state", "method": {"name": "optB88-vdW", "program": "VASP 6.6.1", "in_general": "The crystal is relaxed with density functional theory in VASP, a plane-wave PAW code, using optB88-vdW, a nonlocal van der Waals functional, with spin. DFT starts from a learned potential's guess (PET-MAD or PET-OMat) where that lies near the starting structure, and from the starting structure too where the guess goes far. A few collinear magnetic orders are tried wherever a moment survives, and the relaxation keeps the starting symmetry unless such an order lowers it. All this is at 0 K, for perfectly ordered crystals, without zero-point energy, spin–orbit coupling or a Hubbard U. VASP gives the energies, forces and stresses, and our own optimiser moves the atoms and the cell, with the stress corrected for the finite cutoff."}, "caution": "Some of these results are doubtful; see the notes after them.", "structure": {"cell": {"a": 5.835}, "sites": [["Yb", "4a", 0, 0, 0], ["Se", "4b", 0.5, 0.5, 0.5]], "relaxed_in": "optB88-vdW", "starting_structure": "a measured one from the Crystallography Open Database", "before_relaxation": {"space_group": "Fm-3m", "cell": {"a": 5.867}, "sites": [["Yb", "4a", 0, 0, 0], ["Se", "4b", 0.5, 0.5, 0.5]]}}, "values": {"volume_Å3_per_atom": 24.83, "density_g_per_cm3": 8.43, "formation_energy_eV_per_atom": -2.023, "band_gap_eV": 0.0, "magnetic_order": "none"}, "measured": ["Measured at an unlisted temperature: a = 5.867 Å (Wyckoff, Crystal Structures, volume 1, 1963; COD 9008774). The relaxed volume is 1.6% smaller."], "notes_on_the_results": {"notes": ["Relaxed YbSe: space group Fm-3m, 2 atoms in the primitive cell, 24.83 Å³ per atom, 8.43 g/cm³", "Neighbours: Yb has 6 Se at 2.92 Å [YbSe₆ octahedron]. Se has 6 Yb at 2.92 Å.", "Formation energy: −2.023 eV per atom, from fcc Yb (space group Fm-3m) and trigonal Se (space group P3_121).", "Magnetism: no moments. No lower state came from starting with parallel spins.", "Band gap (optB88-vdW): none, as the valence and conduction bands overlap, by at least 0.15 eV. The density of states at the Fermi level, averaged over about 0.1 eV, is 0.46 per eV per atom. But optB88-vdW puts ytterbium's filled 4f states too high, which often closes a gap. The electrons here nearly fill whole bands, so the real crystal may well be a semiconductor."], "on_the_method": {"caveats": ["The density of states at the Fermi level, averaged over about 0.1 eV, is 0.46 per eV per atom. But optB88-vdW puts ytterbium's filled 4f states too high, which often closes a gap."]}}, "run_times": {"this_calculation": ["VASP, optB88-vdW single point, 3 runs (2 atoms, light settings): from 21 s (5×5×5 k-mesh, spin-polarised) to 25 s (9×9×9 k-mesh, spin-polarised) on 16 vCPUs, summing to 67 s.", "The learned potential PET-OMat, finite-difference Hessian to precondition DFT's relaxation, 2 runs (2 atoms): 7 to 9 s each on 4 vCPUs (AMD EPYC).", "VASP, optB88-vdW relaxation, 2 runs (2 atoms): 65 s (13×13×13 k-mesh, 3 steps) and 1.8 min (1,024 k-points, 5 steps) on 16 vCPUs (Intel Xeon).", "VASP, optB88-vdW single point with band energies (2 atoms, 1,024 k-points, bands at 96 k-points): 37 s on 16 vCPUs (Intel Xeon).", "Together these used 75 vCPU-minutes."]}}